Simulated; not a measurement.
{"formula": "C12H12ClCuN5O6", "space_group": "P-1", "property": "effective masses", "method": {"name": "r²SCAN+rVV10 without spin–orbit coupling or phonons, as the bare bands' conductivity masses, averaged over each edge's carriers at 300 K", "program": "The DFT code and BoltzTraP2 26.3.1"}, "notes": ["A carrier's mass is the harmonic mean over directions.", "The distance to the next band is the least at one k-point, among the states within 0.1 eV of the edge.", "The moments are held in their order, which a real crystal may have lost at 300 K. Another order, even of nearly the same energy, can halve or double a heavy mass.", "Values are capped at 50 mₑ. A heavier mass is only rough, and the interpolation's noise can make it far too light.", "Coordinates of k are in the reciprocal axes of the conventional cell.", "The remaining notes are on the crystal's structure and ground state.", "Without a U, the gap in r²SCAN+rVV10 of a compound with moments on an open d shell can be several times too narrow.", "r²SCAN+rVV10 can choose the wrong magnetic order, or give one to a crystal that really has none."], "caution": "Some of these results are doubtful; see the notes after them.", "structure": {"cell": {"a": 9.117, "b": 9.819, "c": 9.941, "alpha": 110.06, "beta": 109.04, "gamma": 105.08}, "sites": [["Cu", "2i", 0.2053, 0.2143, 0.1215], ["C", "2i", 0.0097, 0.4476, 0.8197], ["C", "2i", 0.0271, 0.4198, 0.1467], ["C", "2i", 0.1007, 0.7438, 0.9567], ["C", "2i", 0.1241, 0.7023, 0.2866], ["C", "2i", 0.2205, 0.7568, 0.6791], ["C", "2i", 0.2389, 0.6166, 0.6601], ["C", "2i", 0.2885, 0.714, 0.3569], ["C", "2i", 0.3128, 0.9651, 0.0979], ["C", "2i", 0.3149, 0.5754, 0.3174], ["C", "2i", 0.3656, 0.8993, 0.7589], ["C", "2i", 0.4023, 0.6225, 0.7195], ["C", "2i", 0.4754, 0.1046, 0.1874], ["O", "2i", 0.0319, 0.038, 0.3217], ["O", "2i", 0.1431, 0.2446, 0.5872], ["O", "2i", 0.2248, 0.2606, 0.9238], ["O", "2i", 0.2764, 0.2734, 0.4244], ["O", "2i", 0.2954, 0.09, 0.5271], ["O", "2i", 0.5025, 0.6755, 0.131], ["N", "2i", 0.0407, 0.8555, 0.9691], ["N", "2i", 0.1745, 0.9951, 0.058], ["N", "2i", 0.1885, 0.4311, 0.2132], ["N", "2i", 0.2725, 0.8074, 0.037], ["N", "2i", 0.4574, 0.2427, 0.2096], ["H", "2i", 0.1, 0.8084, 0.3159], ["H", "2i", 0.1396, 0.4606, 0.8764], ["H", "2i", 0.0954, 0.7574, 0.634], ["H", "2i", 0.1448, 0.1706, 0.819], ["H", "2i", 0.1307, 0.5027, 0.6024], ["H", "2i", 0.3335, 0.2957, 0.9179], ["H", "2i", 0.3963, 0.8283, 0.4416], ["H", "2i", 0.3565, 0.0118, 0.7792], ["H", "2i", 0.4414, 0.5811, 0.3735], ["H", "2i", 0.4206, 0.516, 0.7115], ["H", "2i", 0.416, 0.7121, 0.088], ["H", "2i", 0.4385, 0.2518, 0.7543], ["Cl", "2i", 0.1859, 0.1613, 0.4652]], "relaxed_in": "r²SCAN+rVV10", "starting_structure": "a measured one from the Crystallography Open Database"}, "values": {"electron_mass_mₑ": "over 50", "electron_masses_by_direction_mₑ": {"at 9° from b": "over 50", "at 21° from [111]": "over 50", "at 5° from [10−1]": "over 50"}, "electron_density_of_states_mass_mₑ": 22, "effective_density_of_conduction_states_at_300_K_per_cm3": 2.7e+21, "conduction_bottom_at": "zone-boundary point k = (0, 0.5, −0.5)", "distance_to_the_next_conduction_band_of_its_spin_eV": 0.83, "hole_mass_mₑ": "over 50", "hole_masses_by_direction_mₑ": {"at 4° from [1−10]": "over 50", "at 4° from c": "over 50", "at 17° from [111]": "over 50"}, "hole_density_of_states_mass_mₑ": 19, "effective_density_of_valence_states_at_300_K_per_cm3": 2.1e+21, "valence_top_at": "near k = (0.17, 0.21, −0.37)", "distance_to_the_next_valence_band_of_its_spin_eV": 0.01}, "ground_state": {"method": "r²SCAN+rVV10", "program": "dft", "energy_above_hull_meV_per_atom": 429, "magnetic_order": "antiferromagnetic"}, "notes_on_the_results": {"notes": ["The conduction band comes within 0.02 eV of its bottom at a point near k = (0.17, 0.21, −0.37) too.", "Electrons, whose edge lies at the zone-boundary point k = (0, 0.5, −0.5): 10000 mₑ at 9° from b, 14000 at 21° from [111] and 65000 at 5° from [10−1], with a harmonic mean of 16000. Their band comes within 0.02 eV of that edge at a point near k = (0.17, 0.21, −0.37), where the gap counts as direct. Their density-of-states mass, with all bands and valleys, is 22.5 mₑ. At the edge's own wavevector, the next band of its spin lies 0.83 eV higher. Among the states within 0.1 eV of the edge, that vertical distance is no smaller.", "Holes, whose edge lies at a point near k = (0.17, 0.21, −0.37): 60 mₑ at 4° from [1−10], 170 at 4° from c and 280 at 17° from [111], with a harmonic mean of 120. Their density-of-states mass, with all bands and valleys, is 19.2 mₑ. At the edge's own wavevector, the next band of its spin lies 0.04 eV lower. Among the states within 0.1 eV of the edge, that vertical distance falls to about 0.01 eV.", "HSE06 puts the valence top at zone-boundary point k = (0, 0, 0.5), so the holes' masses may differ from these.", "The gap of these bands, 1.92 eV, is well under HSE06's, 3.76, but HSE06 can overstate the gaps of such compounds, so either may be the nearer."], "on_the_method": {"known_error": "We have no test on magnets or on crystals of molecules or on bands as narrow as its electrons' and holes', whose masses depend strongly on the functional, and whose real carriers often hop as small polarons."}}, "run_times": {"this_property": ["r²SCAN+rVV10 single point with band energies, 5 runs (74 atoms, 4×4×4 k-mesh, spin-polarised): from 2.1 min (bands at 2 k-points) to 9.0 min (bands at 320 k-points) on 16 vCPUs (Intel Xeon), summing to 25 min.", "BoltzTraP2, band interpolation and Boltzmann transport (74 atoms, 10 bands, 50 irreducible k-points): 3 s on 4 vCPUs (Intel Xeon).", "Together these used 6.7 vCPU-hours."]}}